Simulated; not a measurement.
{"formula": "FeNiRh6", "space_group": "P4/mmm", "property": "magnetocrystalline anisotropy and orbital moments", "method": {"name": "r²SCAN with spin–orbit coupling, in the projected form, by second variation, summed by tetrahedra", "program": "dft", "known_error": "On 20 ferromagnetic metals in our tests, given their measured structures and orders, it had the measured easy direction for 16 and the anisotropy constant within a factor of two for 10, but another order can reverse its sign. r²SCAN has no unique form for spins that can tilt. On 60 random magnets with small cells, in the DFT code but with smearing, older PAW data and coarser k-meshes, the spin–orbit part in its multicollinear form, which we trust less, differed from the projected form's by a median of 21%, and had the other sign for 6. In the projected form, second variation came within 10% of self-consistent runs for 56 of the 58 of those that had both."}, "notes": ["The anisotropy is for 0 K, and includes the dipolar energy. We haven't tested the orbital moments against measurements.", "An element's sites are numbered as they come in the structure.", "The remaining notes are on the crystal's structure and ground state.", "r²SCAN puts the magnetic metals Cr, Fe and Co too low in energy beside many of their compounds, so one that has been made can seem unstable, most of all where that element is among its competing phases.", "r²SCAN can give a metal moments that are too large, or that the real one lacks, and can choose the wrong order."], "structure": {"cell": {"a": 3.764, "c": 7.526}, "sites": [["Fe", "1a", 0, 0, 0], ["Ni", "1b", 0, 0, 0.5], ["Rh", "1c", 0.5, 0.5, 0], ["Rh", "1d", 0.5, 0.5, 0.5], ["Rh", "4i", 0, 0.5, 0.2526]], "relaxed_in": "r²SCAN", "starting_structure": "a calculated one from the Alexandria database"}, "values": {"anisotropy_constant_MJ_per_m3": -0.45, "anisotropy_energy_meV_per_magnetic_atom": -0.15, "easy_plane_at_right_angles_to": "c", "direction_is_clear_of_the_k_point_error": true, "field_that_turns_it_out_of_the_plane_T": 1.5, "spin_magnetisation_T": 0.76, "orbital_moments_μB": {"spins along c": {"Fe": 0.056, "Ni": 0.066, "Rh1": 0.031, "Rh2": 0.028, "Rh3": 0.035}, "spins along a": {"Fe": 0.065, "Ni": 0.072, "Rh1": 0.032, "Rh2": 0.034, "Rh3": 0.032}}}, "ground_state": {"method": "r²SCAN", "program": "dft", "energy_above_hull_meV_per_atom": 35, "magnetic_order": "ferromagnetic"}, "notes_on_the_results": {"notes": ["Spin–orbit coupling is added to the collinear state by second variation. In r²SCAN the spin moments within atomic spheres are Fe 3.37, Ni 1.02, Rh1 0.49, Rh2 0.46, Rh3 0.49 μB. The magnetic atoms are taken to be those of Fe and Ni.", "The spins lie in the plane at right angles to c. Along c they cost 0.150 meV per magnetic atom more, so K = −0.45 MJ/m³, to within about 0.08 from the k-points and how they are summed.", "In meV per magnetic atom, the energy along a less that along c is made of −0.139 from spin–orbit coupling in second variation with smearing, −0.002 from removing the smearing and −0.010 from the dipolar fields between the atoms (without a sample's shape). Half the change in each element's spin–orbit energy is Fe −0.101, Ni −0.050, Rh +0.017. That splits what two elements cause together equally between them, and would add up to the first part if second order were exact.", "Orbital moments are means over a site's atoms, projected on orthogonalised (Löwdin) atomic orbitals, in second variation, and positive where parallel to the atom's spin.", "As a magnet it has no easy axis, and so no magnetic hardness.", "The dipolar part is summed over the spin density of the run without spin–orbit coupling. It leaves out each atom's field on itself, taking an atom to be all the points that lie nearest to it.", "In its projected form, r²SCAN sees the spin density only along the direction that is being tested, so a tilt of the spins away from that direction has no exchange field.", "The finest k-mesh has 11,664 points. The directions' energies are summed on it by tetrahedra, which have no smearing but converge more slowly with the k-mesh. The density, the spin and orbital moments and the elements' shares have a Gaussian smearing of 0.1 eV. The PAW data and the cutoff, of 561 eV, are the defaults of the DFT code."]}, "run_times": {"this_property": ["r²SCAN single point (8 atoms, 432 k-points, spin-polarised): 28 s on 4 vCPUs (Intel Xeon).", "NumPy and SciPy, dipolar sum over the spin density: 5 s on 4 vCPUs (Intel Xeon).", "r²SCAN single point with force-theorem magnetic anisotropy, continued from the converged state, 2 runs (8 atoms, 432 k-points, spin-polarised): 4.2 min (3,456-point k-mesh for the non-self-consistent bands) and 10 min (11,664-point k-mesh for the non-self-consistent bands) on 4 vCPUs (Intel Xeon).", "Together these used 60 vCPU-minutes."]}}